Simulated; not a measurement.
{"material": "ZrB₁₂ on AlGaN₂(0001)", "family": "contacts to nitride semiconductors", "design": {"semiconductor": "AlGaN2", "face": "(0001)", "contact": "ZrB12"}, "name": "ZrB₁₂ on AlGaN₂(0001)", "semiconductor": "AlGaN2", "semiconductor_face": "(0001)", "contact": "ZrB12", "contact_structure": "relaxed from COD 8100741", "contact_space_group": "Fm-3m", "spin": "none, so any magnetic order is left out", "terminating_element": null, "segregated_element": null, "method": "Periodic cells of alternating semiconductor and contact, each with two interfaces and its own orientation of the contact, which takes the strain. The learned potential PET-MAD chose each cell's endings and arrangement. Our DFT code then relaxed all but the semiconductor's middle in r²SCAN (PAW, 480 eV). A barrier joins r²SCAN's Fermi level to the bulk's HSE06 band edges through the electrostatic potential in that middle, with spin–orbit coupling in the valence edge. It is the named face's, and the interface energy is the mean of that face's and the opposite one's. The interface energy is against the bulk semiconductor and the strained contact, whose strain energy is the learned potential's, at the chemical potentials given, which are in the middle of any range that is left free, and against the pure element for any added atoms. That with no reservoir has each cell at the potentials that favour it least, of those that the two crystals allow with the difference between the two mixed elements held as given. A relaxation has settled once its forces are under 0.12 eV/Å and the next step promises under 0.03 eV, or once they are under 0.35 eV/Å and two steps have gained under 0.03 eV.", "check_against_measurements": {"summary": "This method failed its comparison with measurements on such contacts. Against published electron barriers of 13 contacts on GaN and AlN, it was 1.16 eV off (root mean square), though studies of n-type and p-type layers differ by more than that among themselves. Within one study, the difference between two contacts was 1.00 eV off, which is worse than the 0.42 eV of predicting none. AlGaN₂, BN, most compounds and interface energies are unchecked. That comparison came before the search was made to favour stoichiometric faces, and a rerun of most of its cases was still worse than predicting none. The calculated gaps of GaN and AlN are 3.15 and 5.61 eV, against a measured 3.43 (Liu et al., MRS Proceedings) and 6.02 (Physical Review B 82, 075208, 2010). So these values are this method's, and aren't known to be a real contact's.", "properties": {}}, "notes": ["with one cell, the barrier is that of the arrangement found, and another search could give a different one", "across this face the ordered alloy is a stack of pure planes, and each face is tried with only three of its four endings, so which parent compound's layer the contact meets, and a surplus of up to a plane, needn't be a preference", "on this polar face the barrier is rough, as the potential's slope in the semiconductor's middle is followed in a straight line to the face", "every interface is clean and at 0 K; the search lets the outer 3 to 4 Å of each crystal mix, which for a reactive metal can take up most or all of the contact, as that may be only 11 Å thick", "the search is short and can miss the lowest arrangement, and the barriers have no image lowering or band bending", "the k-mesh is shifted to leave out the zone's centre, so states at a band's very edge aren't sampled; a negative barrier means that the Fermi level lies in the band, and its size is rough", "VASP supplied the band edges' small steps from the k-mesh to the true extrema, and the spin–orbit shift", "the two mixed elements' chemical potentials differ as the energies of formation of AlN and GaN do, or as nearly as the contact allows", "in choosing the cells, any more or less N than a stoichiometric face has was priced at whichever end of the semiconductor's range of chemical potentials favours it least", "AlGaN₂ is an ordered crystal, which stands for the alloy with equal parts", "the search could add or remove outer atoms, so the element that meets the contact needn't be the one that usually ends this face"], "caution": "Some of these results are doubtful; see the notes after them.", "electron_barrier_eV": 2.42, "hole_barrier_eV": 1.76, "hse06_band_gap_eV": 4.18, "interface_energy_J_per_m2": 0.22, "interface_energy_with_no_reservoir_J_per_m2": 0.93, "values_are": "means over the cells", "cells_without_a_result": 0, "barrier_standard_error_eV": 0.27, "barrier_standard_error_is": "from the 0.27 eV by which such a contact's cells usually scatter", "chemical_potentials_against_the_elements_eV": {"Al": -2.6, "Ga": -0.65, "N": -0.65, "Zr": -1.48, "B": -0.12}, "cells": [{"contact_face": "(111)", "contact_strains_percent": [4.2, 4.2], "area_angstrom2": 25.7, "formula": "Al12B39Ga12N27Zr3", "electron_barrier_eV": 2.42, "hole_barrier_eV": 1.76, "interface_energy_J_per_m2": 0.22, "rough_electron_barrier_at_the_opposite_face_eV": 0.56, "k_mesh": [6, 6, 1], "largest_force_eV_per_angstrom": 0.052, "relaxation_settled": true, "thickest_mixed_layer_angstrom": 0.0, "contact_atoms": 42, "contact_atoms_over_3.6_angstrom_from_the_semiconductors": 23, "structure_from_the_learned_potential": {"lattice_angstrom": [[0.0, 5.448, 0.0], [-4.718, -2.724, 0.0], [-1.581, -2.728, 35.058]], "species": ["B", "B", "B", "B", "B", "B", "B", "B", "B", "B", "B", "B", "N", "N", "N", "Ga", "Ga", "Ga", "N", "N", "N", "Al", "Al", "Al", "N", "N", "N", "Ga", "Ga", "Ga", "N", "N", "N", "Al", "Al", "Al", "N", "N", "N", "Ga", "Ga", "Ga", "N", "N", "N", "Al", "Al", "Al", "N", "N", "N", "Ga", "Ga", "Ga", "N", "N", "N", "Al", "Al", "Al", "N", "N", "N", "B", "B", "B", "Zr", "B", "B", "B", "B", "B", "B", "B", "B", "B", "B", "B", "B", "Zr", "B", "B", "B", "B", "B", "B", "B", "B", "B", "B", "B", "B", "Zr"], "cartesian_positions_angstrom": [[-1.05, 1.847, -14.733], [-4.162, -0.01, -14.731], [-4.212, -1.835, -14.731], [-3.046, 0.084, -13.364], [-1.693, 2.765, -13.367], [-4.687, 2.597, -13.366], [-1.53, 0.969, -13.188], [-3.215, -1.81, -13.189], [-4.683, 0.841, -13.186], [-3.779, -0.405, -11.94], [-0.906, 2.375, -11.941], [-0.034, 0.749, -11.941], [-3.222, -0.063, -10.558], [-1.479, 2.688, -10.559], [-0.017, 0.097, -10.559], [-3.145, 1.816, -10.002], [-1.573, -0.909, -9.965], [0.001, 1.815, -9.636], [-3.145, 1.815, -7.992], [-1.572, -0.909, -7.972], [0.001, 1.815, -7.772], [-1.601, 2.737, -7.311], [0.003, 5.415, -7.311], [-3.118, 0.017, -7.311], [-3.134, 0.009, -5.433], [0.0, -0.015, -5.433], [-1.588, 2.731, -5.433], [-4.719, -0.907, -4.77], [-1.573, 4.54, -4.745], [-3.146, 1.817, -4.742], [-4.718, -0.908, -2.798], [-1.573, 4.54, -2.798], [-3.145, 1.816, -2.798], [-3.145, 0.0, -2.226], [0.0, 0.0, -2.226], [-1.573, 2.724, -2.226], [-3.145, 0.0, -0.334], [0.0, 0.0, -0.334], [-1.573, 2.724, -0.334], [-4.718, -0.908, 0.334], [-1.573, 4.54, 0.334], [-3.145, 1.816, 0.334], [-4.718, -0.908, 2.3], [-1.573, 4.54, 2.3], [-3.145, 1.816, 2.3], [-3.145, 0.0, 2.872], [0.0, 0.0, 2.872], [-1.573, 2.724, 2.872], [-3.151, 0.019, 4.774], [0.017, -0.004, 4.773], [-1.588, 2.712, 4.773], [-4.719, -0.907, 5.402], [-1.574, 4.542, 5.383], [-3.146, 1.818, 5.474], [-1.573, -0.907, 7.311], [0.0, 1.816, 7.354], [-3.145, 1.818, 7.56], [-1.51, 2.765, 7.95], [-3.143, -0.072, 7.95], [-0.066, 0.036, 7.952], [-0.57, 0.205, 9.798], [-1.114, 3.116, 9.796], [-3.036, -0.591, 9.796], [-0.413, 4.291, 10.396], [-1.939, 0.224, 10.399], [-2.37, 3.662, 10.398], [-4.716, -0.906, 11.253], [-4.159, 1.551, 11.838], [-2.412, 1.07, 11.84], [-2.868, 2.825, 11.839], [-1.596, 2.703, 13.208], [-4.691, 2.712, 13.208], [-3.153, 0.027, 13.209], [-0.066, 3.596, 13.311], [-1.511, 0.869, 13.312], [-3.148, -1.745, 13.312], [-3.676, 0.896, 14.719], [-2.088, 1.814, 14.718], [-3.678, 2.731, 14.72], [-1.572, -0.903, 15.406], [-1.061, 1.832, 16.072], [-4.176, -0.003, 16.072], [-4.208, -1.836, 16.073], [-1.598, 0.889, 17.511], [-3.12, 0.015, 17.531], [-0.007, 3.654, 17.513], [-0.001, 5.41, 17.532], [-1.609, 2.733, 17.532], [-3.127, 3.615, 17.514], [-0.532, 0.896, 18.969], [-3.665, -0.912, 18.968], [-0.533, 2.729, 18.97], [-3.153, 1.818, 19.635]]}, "structure_relaxed_in_r2scan": {"lattice_angstrom": [[0.0, 5.448, 0.0], [-4.718, -2.724, 0.0], [-1.614, -2.746, 35.166]], "species": ["B", "B", "B", "B", "B", "B", "B", "B", "B", "B", "B", "B", "N", "N", "N", "Ga", "Ga", "Ga", "N", "N", "N", "Al", "Al", "Al", "N", "N", "N", "Ga", "Ga", "Ga", "N", "N", "N", "Al", "Al", "Al", "N", "N", "N", "Ga", "Ga", "Ga", "N", "N", "N", "Al", "Al", "Al", "N", "N", "N", "Ga", "Ga", "Ga", "N", "N", "N", "Al", "Al", "Al", "N", "N", "N", "B", "B", "B", "Zr", "B", "B", "B", "B", "B", "B", "B", "B", "B", "B", "B", "B", "Zr", "B", "B", "B", "B", "B", "B", "B", "B", "B", "B", "B", "B", "Zr"], "cartesian_positions_angstrom": [[-1.046, 1.945, -14.727], [-4.077, -0.059, -14.726], [-4.297, -1.877, -14.727], [-3.034, 0.11, -13.344], [-1.718, 2.768, -13.35], [-4.674, 2.58, -13.349], [-1.509, 1.001, -13.162], [-3.246, -1.801, -13.171], [-4.673, 0.813, -13.167], [-3.775, -0.4, -11.941], [-0.909, 2.378, -11.942], [-0.036, 0.746, -11.942], [-3.224, -0.068, -10.533], [-1.475, 2.688, -10.535], [-0.018, 0.101, -10.535], [-3.145, 1.815, -10.012], [-1.572, -0.909, -9.964], [-0.0, 1.815, -9.628], [-3.146, 1.816, -7.981], [-1.573, -0.908, -7.956], [-0.0, 1.815, -7.758], [-1.604, 2.738, -7.312], [0.003, 5.414, -7.312], [-3.118, 0.019, -7.313], [-3.133, 0.008, -5.427], [0.001, -0.015, -5.427], [-1.586, 2.73, -5.427], [-4.718, -0.908, -4.771], [-1.573, 4.54, -4.745], [-3.146, 1.816, -4.742], [-4.718, -0.908, -2.798], [-1.573, 4.54, -2.798], [-3.145, 1.816, -2.798], [-3.145, 0.0, -2.226], [0.0, 0.0, -2.226], [-1.573, 2.724, -2.226], [-3.145, 0.0, -0.334], [0.0, 0.0, -0.334], [-1.573, 2.724, -0.334], [-4.718, -0.908, 0.334], [-1.573, 4.54, 0.334], [-3.145, 1.816, 0.334], [-4.718, -0.908, 2.3], [-1.573, 4.54, 2.3], [-3.145, 1.816, 2.3], [-3.145, 0.0, 2.872], [0.0, 0.0, 2.872], [-1.573, 2.724, 2.872], [-3.146, 0.019, 4.756], [0.02, -0.005, 4.757], [-1.583, 2.713, 4.758], [-4.714, -0.907, 5.414], [-1.57, 4.542, 5.397], [-3.142, 1.817, 5.488], [-1.568, -0.904, 7.31], [0.007, 1.818, 7.344], [-3.139, 1.816, 7.524], [-1.511, 2.766, 7.968], [-3.133, -0.066, 7.978], [-0.055, 0.029, 7.97], [-0.489, 0.177, 9.797], [-1.156, 3.069, 9.79], [-3.045, -0.513, 9.809], [-0.545, 4.296, 10.534], [-1.859, 0.092, 10.544], [-2.278, 3.779, 10.534], [-4.724, -0.915, 11.121], [-4.158, 1.53, 11.933], [-2.375, 1.093, 11.94], [-2.864, 2.83, 11.914], [-1.63, 2.632, 13.234], [-4.682, 2.684, 13.294], [-3.187, 0.052, 13.254], [-0.092, 3.56, 13.374], [-1.506, 0.83, 13.411], [-3.171, -1.742, 13.374], [-3.738, 0.921, 14.782], [-2.104, 1.759, 14.794], [-3.636, 2.762, 14.793], [-1.624, -0.919, 15.658], [-1.083, 1.818, 16.153], [-4.207, 0.015, 16.138], [-4.203, -1.826, 16.149], [-1.614, 0.887, 17.611], [-3.147, 0.01, 17.596], [-0.04, 3.639, 17.594], [-0.026, 5.403, 17.606], [-1.643, 2.73, 17.609], [-3.154, 3.614, 17.604], [-0.531, 0.85, 19.072], [-3.69, -0.876, 19.063], [-0.612, 2.7, 19.063], [-3.164, 1.826, 19.515]]}}], "notes_on_the_results": {"notes": ["in cell 1 the two interfaces together hold much more N than the semiconductor's formula gives, as the search could add and remove atoms; a real contact with less N to draw on could have another barrier", "the search could add or remove atoms at the chemical potentials given, as if from a reservoir, and the interface energy includes what that gained; had the two crystals been their only source, with pure elements left over or the alloy's proportions shifted, the same cells would give 0.93 J/m², or less if those elements reacted in turn"]}, "run_times": ["structure search with the learned potential PET-MAD (93 atoms): 550 s on 16 vCPUs (AMD EPYC).", "r²SCAN relaxation in our DFT code (93 atoms): 193 s on 16 vCPUs (AMD EPYC).", "r²SCAN single point in our DFT code (93 atoms): 145 s on 16 vCPUs (AMD EPYC)."]}